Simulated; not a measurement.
{"formula": "Sr2PdZn3", "space_group": "Pmm2", "property": "relaxed structure and formation energy", "method": {"name": "r²SCAN", "program": "dft", "known_error": "On alloys and other crystals with few anions or none in our tests, it missed measured formation enthalpies by 0.05 eV per atom and volumes by 1.5% on average. Its competing phases and elements may have used any of our builds. Put on one zero, their energies agreed within 0.13 meV per atom in nine of ten, but about one magnetic run in fifty ended in another state."}, "notes": ["A learned potential took the relaxation's first steps, and DFT finished it. No distortion of lower symmetry was looked for, except any that an order of spins or orbitals brings, so the crystal may be unstable against one.", "The hull is built from a list of measured and predicted phases of these elements, in the same method. Most of those were relaxed by a learned potential and then loosely by DFT, which in a few left the potential's cell as it was.", "In our tests the cohesive energies of 22 transition metals missed by 0.4 eV per atom on average, and a compound carries its elements' errors in proportion.", "The states at the Fermi level are averaged over about 0.1 eV.", "A label such as Sr1 counts that element's sites, in the structure's order.", "The formation energy is relative to fcc Sr (ferromagnetic in r²SCAN, unlike the real metal; the moments lower that metal by about 8 meV per Sr atom), fcc Pd (ferromagnetic in r²SCAN, unlike the real metal; the moments lower that metal by about 10 meV per Pd atom) and hcp Zn.", "Our list of phases has no other structure of this formula, so none was compared."], "structure": {"cell": {"a": 4.371, "b": 4.418, "c": 7.654}, "sites": [["Sr", "1a", 0, 0, 0], ["Sr", "1b", 0, 0.5, 0.4797], ["Pd", "1c", 0.5, 0, 0.3213], ["Zn", "1c", 0.5, 0, 0.6533], ["Zn", "1d", 0.5, 0.5, 0.1565], ["Zn", "1d", 0.5, 0.5, 0.8206]], "relaxed_in": "r²SCAN", "before_relaxation": {"source": "a calculated one from the Alexandria database", "space_group": "Pmm2", "cell": {"a": 4.294, "b": 4.516, "c": 7.773}, "sites": [["Sr", "1a", 0, 0, 0], ["Sr", "1b", 0, 0.5, 0.4769], ["Pd", "1c", 0.5, 0, 0.3192], ["Zn", "1c", 0.5, 0, 0.6523], ["Zn", "1d", 0.5, 0.5, 0.1555], ["Zn", "1d", 0.5, 0.5, 0.8184]]}}, "values": {"formation_energy_eV_per_atom": -0.399, "energy_above_hull_meV_per_atom": 10, "cohesive_energy_eV_per_atom": 2.42, "band_gap_eV": 0.0, "states_at_fermi_level_per_eV_per_atom": 0.56, "unenhanced_sommerfeld_coefficient_mJ_per_K2_per_mol_of_atoms": 1.32, "density_g_per_cm3": 5.37, "volume_Å3_per_atom": 24.63, "magnetic_order": "none", "dimensions_of_bonding": 3, "is_polar": true, "nearest_neighbours_Å": {"Pd–Zn": 2.54, "Zn–Zn": 2.55, "Sr–Pd": 3.29, "Sr–Zn": 3.3}, "neighbours": {"Sr1": "2 Pd at 3.29 Å and 10 Zn (4 at 3.33, 4 at 3.40 and 2 at 3.44 Å)", "Sr2": "8 Zn (2 at 3.30, 4 at 3.38 and 2 at 3.40 Å) and 4 Pd at 3.34 Å", "Pd": "3 Zn at 2.54 Å and 6 Sr (2 at 3.29 and 4 at 3.34 Å)", "Zn1": "1 Pd at 2.54 Å, 2 Zn at 2.55 Å and 6 Sr (4 at 3.38 and 2 at 3.44 Å)", "Zn2": "2 Pd at 2.54 Å, 1 Zn at 2.57 Å and 6 Sr (2 at 3.30 and 4 at 3.33 Å)", "Zn3": "3 Zn (2 at 2.55 and 1 at 2.57 Å) and 6 Sr at 3.40 Å"}, "lowest_mixture_of_other_formulas": [{"formula": "SrZn2", "space_group": "Imma", "share_of_atoms": 0.5, "formation_energy_eV_per_atom": -0.246, "structure_is_from": "the Materials Project"}, {"formula": "SrPdZn", "space_group": "P6_3/mmc", "share_of_atoms": 0.5, "formation_energy_eV_per_atom": -0.573, "structure_is_from": "Alexandria"}], "energy_above_that_mixture_meV_per_atom": 10}, "notes_on_the_results": {"notes": ["The relaxed crystal is itself among the listed phases, one from Alexandria.", "No lower state came from starting with parallel spins."]}, "run_times": {"relaxation_and_ground_state": ["The learned potential PET-MAD, first guess at the structure, which DFT may not use (6 atoms): 10 s on 4 vCPUs (AMD EPYC).", "r²SCAN single point, 5 runs (6 atoms): from 9 s (216 k-points, light settings) to 24 s (630 k-points) on 4 vCPUs (AMD EPYC), summing to 81 s.", "r²SCAN relaxation (6 atoms, 280 k-points, 4 steps): 23 s on 4 vCPUs (AMD EPYC).", "r²SCAN relaxation (6 atoms, 630 k-points, 5 steps): 14 s on 16 vCPUs (AMD EPYC).", "r²SCAN single point with band energies (6 atoms, 294 k-points, bands at 282 k-points): 13 s on 16 vCPUs (AMD EPYC).", "Together these used 15 vCPU-minutes."]}}